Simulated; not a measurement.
{"formula": "Ta1.5Cr0.5AlC", "space_group": "P6_3/mmc", "property": "random alloy", "of": {"alloy": "(Ta1-xCrx)2AlC", "x": 0.25}, "method": {"name": "r²SCAN on a special quasirandom cell of 64 atoms, at 0 K and without the entropy of mixing", "program": "The DFT code, and icet 4.0 for the arrangement", "known_error": "We have no test on such alloys, and in our tests on eight alloys of two metals, the mixing energy missed the measured or fitted one by 17 meV per atom on average, and by 48 in Cu–Au."}, "notes": ["In our tests on metals, r²SCAN made strong magnets' moments 14% too large on average, and gave moments to many that have no magnetic order, which can also shift a mixing energy.", "The distances are means over each shared site's 3 nearest atoms.", "The formation energy is relative to bcc Ta, antiferromagnetic bcc Cr, fcc Al and graphite.", "r²SCAN puts the magnetic metals Cr, Fe and Co too low in energy beside many of their compounds, so one that has been made can seem unstable, most of all where that element is among its competing phases. In our tests, the formation energies of CoSb, Co₂P, Zr₂Co, HfCo₂, FeGe, FeSi and Cr₃Si lay about 0.1 to 0.2 eV per atom above measured ones, but those of Pt's alloys with Cr or Fe (CrPt₃, FePt, FePt₃ and Fe₃Pt) lay about as far below."], "caution": "Some of these results are doubtful; see the notes after them.", "values": {"mixing_energy_meV_per_atom": 39.2, "interaction_parameter_eV_per_shared_site": 0.418, "formation_energy_eV_per_atom": -0.439, "net_spin_moment_μB_per_atom": null, "mean_sizes_of_spin_moments_in_atomic_spheres_μB": {"Cr": 1.95}, "density_g_per_cm3": 10.14, "volume_Å3_per_atom": 13.77, "volume_above_vegards_law_percent": 2.3, "mean_nearest_neighbour_distances_Å": {"Ta–C": 2.16, "Cr–C": 2.09}}, "structure": {"cell": {"a": 3.045, "c": 13.724}, "sites": [[{"Ta": 0.75, "Cr": 0.25}, "4f", "1/3", "2/3", 0.5888], ["Al", "2c", "1/3", "2/3", 0.25], ["C", "2a", 0, 0, 0]], "relaxed_in": "r²SCAN", "starting_structure": "one between the relaxed Ta2AlC and Cr2AlC, both begun in the structure of Ta2AlC, which is a calculated one from the Materials Project"}, "ground_state": {"method": "r²SCAN", "program": "dft", "energy_above_hull_meV_per_atom": 109}, "notes_on_the_results": {"notes": ["Those differ slightly, which adds to the error of any difference between the runs, and can by itself fail a check.", "Among measured and predicted phases the hull is of Ta3AlC2 (P6_3/mmc) and CrAl (Pm-3m), and lies 70 meV per atom below the end members in this structure, from which the mixing energy is taken.", "The mixing energy takes the end members on the cell's own k-points, and would be 39.3 meV per atom with them on their usual meshes. In our tests on small cells of metals, the k-points left errors of up to 4 meV per atom in the mixing energy.", "The cell's spins were started in the antiferromagnetic order that was found for Cr2AlC. No other start was tried, so a lower state may exist, and a real alloy's spins may be disordered. The mixing energy is taken from each end member's own lowest state, which for Ta2AlC has no moments.", "The cell's net moment of 0.08 μB per atom doesn't count as a value, since it depends on how this one arrangement shares the atoms between the two directions of spin.", "The structure is the supercell's average, in Ta2AlC's symmetry, and the atoms lie up to 0.15 Å from its sites. A learned potential took the relaxation's first steps, and DFT finished it."]}, "run_times": {"this_property": ["r²SCAN single point, 5 runs (8 atoms): from 3 s (128 k-points, spin-polarised) to 11 s (432 k-points, spin-polarised, light settings) on 4 vCPUs, summing to 29 s.", "r²SCAN relaxation, 2 runs (8 atoms): 10 s (432 k-points, 5 steps) and 12 s (1,024 k-points, 4 steps) on 4 vCPUs.", "r²SCAN single point with band energies (8 atoms, 507 k-points, bands at 164 k-points): 13 s on 4 vCPUs (Intel Xeon 6975P-C).", "r²SCAN single point with density of states (8 atoms, 300 k-points, 2,400-point k-mesh for the density of states): 21 s on 4 vCPUs (Intel Xeon).", "r²SCAN+SOC single point with density of states (8 atoms, 300 k-points, 2,400-point k-mesh for the density of states): 10 s on 16 vCPUs (AMD EPYC).", "The learned potential PET-OMat, first guess at the structure, which DFT may not use (8 atoms): 8 s on 4 vCPUs (AMD EPYC).", "r²SCAN single point, 11 runs (8 atoms): from 7 s (432 k-points, light settings) to 23 s (432 k-points, spin-polarised, light settings) on 4 vCPUs (Intel Xeon), summing to 2.5 min.", "r²SCAN single point, 11 runs: from 7 s (16 atoms, 216 k-points, spin-polarised, light settings) to 3.9 min (64 atoms, 108 k-points, spin-polarised) on 16 vCPUs, summing to 7.2 min.", "r²SCAN relaxation, 7 runs (spin-polarised): from 6 s (8 atoms, 507 k-points, 7 steps) to 8.9 min (64 atoms, 60 k-points, 5 steps) on 16 vCPUs, summing to 11 min.", "r²SCAN single point (8 atoms, 432 k-points, spin-polarised, light settings): 2.8 min on 4 vCPUs (Intel Xeon).", "r²SCAN single point with band energies (16 atoms, 504 k-points, bands at 222 k-points, spin-polarised): 37 s on 16 vCPUs (Intel Xeon).", "The learned potential PET-OMat, relaxations of the shaken end members, with the choice of their supercell (64 atoms): 19 s on 4 vCPUs (AMD EPYC).", "icet and the learned potential PET-OMat, search for a special quasirandom structure, and its relaxation to start DFT from (64 atoms): 25 s on 4 vCPUs (AMD EPYC).", "Together these used 5.6 vCPU-hours.", "Of these, the runs added for a random alloy's supercell (methods run: r²SCAN, a learned potential) used 5.5 vCPU-hours.", "A calculation may also rest on runs that weren't added for it.", "Its runs, timed or not, include those on its pure end members."]}}